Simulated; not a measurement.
{"formula": "ZrTiNb2", "space_group": "P4mm", "property": "Bader charges", "method": {"name": "r²SCAN, with Bader's analysis of the density", "program": "our DFT code", "known_error": "In our tests on over 100 crystals, our DFT code's and VASP's mean charges of an element differed by 0.01 e in the median, and by about 0.3 e at most, in perchlorates, where our DFT code's match a calculation with all the electrons."}, "notes": ["A Bader charge is not an oxidation state: in a salt it's usually smaller, and in an alloy it also counts how the atoms share the space.", "Our own script averages the atoms' charges, and gives any maximum of the density on a bond between two like atoms of a non-metal or metalloid to those atoms.", "Electrons between the atoms, as in an electride, count as an atom's unless the density has a maximum there."], "caution": "The crystal's structure or ground state is in some doubt; see the notes after the results.", "values": {"mean_charges_e": {"Zr": 0.54, "Ti": 0.46, "Nb": -0.5}, "mean_basin_volumes_Å3": {"Zr": 19.4, "Ti": 15.3, "Nb": 21.1}}, "structure": {"cell": {"a": 3.357, "c": 6.828}, "sites": [["Zr", "1a", 0, 0, 0], ["Ti", "1b", 0.5, 0.5, 0.2805], ["Nb", "1a", 0, 0, 0.5073], ["Nb", "1b", 0.5, 0.5, 0.7282]], "relaxed_in": "r²SCAN", "starting_structure": "a calculated one from the Alexandria database"}, "ground_state": {"method": "r²SCAN", "program": "our DFT code", "energy_above_hull_meV_per_atom": 50, "magnetic_order": "antiferromagnetic"}, "notes_on_the_results": {"notes": ["The remaining notes are on the crystal's structure and ground state.", "Only some starts reach its moments, and DFT often gives such a metal moments that the real one lacks, so this one's may not be real."]}, "run_times": {"this_property": ["Our DFT code, r²SCAN single point with Bader charges (8 atoms, 1,568 k-points, spin-polarised): 66 s on 16 vCPUs (AMD EPYC)."]}}